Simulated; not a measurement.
{"formula": "Ba3Bi2TeO9", "space_group": "P-3c1", "property": "the band gap in LAK, TASK, mTASK or HLE17, semilocal stand-ins for a hybrid", "method": {"name": "a meta-GGA made for gaps, starting from the crystal as relaxed in r²SCAN", "program": "VASP 6.6.1", "settings": {"functional": "LAK"}, "run_in": "LAK", "in_general": "Each meta-GGA is self-consistent on the ground state's structure and magnetic order, without spin–orbit coupling. Against measured gaps, our mean signed errors for s–p semiconductors and for insulators over 4.5 eV were: TASK +0.1 and −0.5 eV, mTASK +0.4 and +0.5, LAK −0.2 and −2.4, HLE17 −0.3 and −1.7, and r²SCAN −0.6 and −2.5. All were low for oxides with empty d shells, and TASK averaged −0.7 in oxides and fluorides. VASP gives the levels, and our own scripts find the band edges. Any check in GPAW calls Libxc through a wrapper of our own for LAK and HLE17, and makes some of its PAW files afresh."}, "values": {"band_gap_in_LAK_in_eV": 2.83, "excess_of_the_least_direct_gap_over_the_band_gap_in_LAK_in_eV": 0.11}, "structure": {"cell": {"a": 6.212, "c": 14.819}, "sites": [["Ba", "2a", 0, 0, 0.25], ["Ba", "4d", "1/3", "2/3", 0.081], ["Bi", "4d", "1/3", "2/3", 0.3324], ["Te", "2b", 0, 0, 0], ["O", "6f", 0.4459, 0, 0.25], ["O", "12g", 0.0759, 0.2857, 0.9248]], "relaxed_in": "r²SCAN", "starting_structure": "a measured one from the Crystallography Open Database"}, "notes_on_the_results": {"notes": ["Band gap in LAK, by VASP, on the structure that r²SCAN gave: 2.83 eV, indirect, from a point near k = (0.01, 0.24, 0.1) to Γ. At their nearest, the two edges' k-points lie 0.29 Å⁻¹ apart. The least direct gap is 2.95 eV, at Γ. Here k is in the reciprocal axes of the conventional cell.", "Band gap in r²SCAN itself, by our DFT code in the ground state: 2.61 eV, indirect, from a point near k = (0.01, 0.25, 0.11) to Γ."]}, "run_times": {"this_calculation": ["VASP, LAK ground state and band-edge search (30 atoms, 36 k-points): 29 min on 16 vCPUs (AMD EPYC)."]}}